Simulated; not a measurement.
{"formula": "K2SrMgBi2", "space_group": "Pmc2_1", "property": "Bader charges", "method": {"name": "r²SCAN+rVV10, with Bader's analysis of the density", "program": "our DFT code", "known_error": "In our tests on over 100 crystals, our DFT code's and VASP's mean charges of an element differed by 0.01 e in the median, and by about 0.3 e at most, in perchlorates, where our DFT code's match a calculation with all the electrons."}, "notes": ["A Bader charge is not an oxidation state: in a salt it's usually smaller, and in an alloy it also counts how the atoms share the space.", "Our own script averages the atoms' charges, and gives any maximum of the density on a bond between two like atoms of a non-metal or metalloid to those atoms.", "The values leave out spin–orbit coupling.", "The remaining notes are on the crystal's structure and ground state.", "The ground state's two gaps alone don't show whether spin–orbit coupling has inverted the bands.", "Without spin–orbit coupling, the gap in r²SCAN+rVV10 of a compound of Pb, Bi or Po can be far wider than the real one, as it is in PbTe and Bi₂Te₃.", "With spin–orbit coupling a gap in r²SCAN+rVV10 is usually too narrow, unless the bands are inverted, so it needn't be nearer the real one than the gap without."], "values": {"mean_charges_e": {"K": 0.72, "Sr": 1.38, "Mg": 1.42, "Bi": -2.12}, "mean_basin_volumes_Å3": {"K": 24.3, "Sr": 22.4, "Mg": 9.9, "Bi": 64.7}}, "structure": {"cell": {"a": 5.075, "b": 9.964, "c": 8.317}, "sites": [["K", "2a", 0, 0.1603, 0], ["K", "2b", 0.5, 0.0769, 0.3111], ["Sr", "2a", 0, 0.4541, 0.337], ["Mg", "2b", 0.5, 0.3248, 0.6816], ["Bi", "2a", 0, 0.1865, 0.5889], ["Bi", "2b", 0.5, 0.3901, 0.0501]], "relaxed_in": "r²SCAN+rVV10", "starting_structure": "a calculated one, made by putting other elements into a structure from the Materials Project or the Crystallography Open Database and relaxing it with the learned potential PET-OMat"}, "ground_state": {"method": "r²SCAN+rVV10", "program": "our DFT code", "energy_above_hull_meV_per_atom": 1, "magnetic_order": "none"}, "run_times": {"this_property": ["Our DFT code, r²SCAN+rVV10 single point with Bader charges (12 atoms, 96 k-points): 88 s on 4 vCPUs (Intel Xeon)."]}}